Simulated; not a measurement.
{"material": "amorphous Zn₈₀Ge₂₀ oxide", "nominal_atomic_percent": {"Ge": 9.09, "O": 54.55, "Zn": 36.36}, "how_its_cells_were_made": "The learned potential PET-MAD-S 1.6 cooled 6 melts of about 99 atoms (starting temperature 2900 to 3500 K) at 64 to 76 K/ps, with its pressure corrected to DFT's, to 45% of their starting temperature, and then to 300 K in a few ps. VASP, in r²SCAN+rVV10 without spin, then relaxed each glass's atoms and volume at 0 K. Springs kept the hot anions from pairing. So fast a quench leaves more disorder than a real glass has, and the composition may really crystallise or unmix.", "cell": "Number 3 of 6. One cell's values scatter about the glass's.", "atoms_in_the_cell": {"Ge": 9, "O": 54, "Zn": 36}, "structure": {"method": "A learned potential's quench, last relaxed in r²SCAN+rVV10 by our DFT code.", "cubic_cell_side_angstrom": 10.663, "positions_angstrom": {"Ge": [[3.39, 5.6, 10.38], [6.94, 0.8, 1.53], [8.28, 10.37, 7.82], [2.93, 9.38, 8.38], [10.0, 6.64, 2.87], [5.81, 7.4, 4.98], [4.95, 2.59, 6.34], [9.9, 0.06, 4.52], [3.29, 2.82, 0.96]], "O": [[6.21, 3.85, 6.48], [10.27, 6.48, 4.65], [10.49, 9.24, 3.89], [10.24, 5.18, 9.98], [2.92, 0.11, 7.32], [9.48, 8.16, 10.33], [0.74, 10.35, 1.02], [9.61, 6.95, 7.58], [3.06, 8.94, 1.95], [5.94, 8.91, 5.88], [3.89, 9.9, 9.78], [7.4, 2.4, 2.09], [10.33, 1.46, 3.37], [3.13, 2.59, 2.68], [5.71, 4.72, 3.43], [8.19, 0.4, 4.42], [1.36, 5.64, 6.96], [6.37, 8.45, 0.84], [7.16, 9.24, 8.64], [0.2, 0.51, 5.94], [3.91, 8.01, 7.93], [5.58, 0.21, 2.51], [8.54, 3.57, 5.06], [7.35, 6.57, 5.24], [1.54, 2.83, 8.22], [8.47, 10.61, 1.51], [7.39, 1.01, 7.08], [6.39, 0.76, 10.52], [10.04, 2.65, 0.31], [4.92, 3.2, 0.47], [4.06, 5.16, 8.81], [2.7, 1.51, 10.63], [9.9, 4.87, 2.62], [5.43, 7.58, 3.31], [6.7, 6.51, 8.45], [1.7, 8.4, 6.21], [4.66, 2.15, 8.0], [9.64, 3.35, 7.75], [7.33, 3.31, 9.1], [1.25, 9.14, 8.87], [4.7, 6.32, 5.83], [9.07, 9.32, 6.63], [5.3, 1.38, 5.14], [7.33, 5.17, 0.87], [0.9, 3.25, 5.25], [2.49, 5.96, 3.81], [2.14, 6.72, 9.88], [0.67, 7.27, 1.91], [8.44, 7.34, 2.53], [2.36, 4.21, 0.33], [3.65, 3.51, 5.63], [9.41, 0.41, 8.97], [4.25, 6.16, 1.11], [2.42, 0.3, 3.96]], "Zn": [[8.43, 2.25, 3.71], [2.79, 6.98, 2.25], [10.14, 1.09, 1.44], [0.79, 3.57, 9.88], [10.5, 9.82, 10.07], [0.18, 2.17, 6.84], [8.34, 8.71, 1.2], [1.34, 9.48, 2.76], [7.91, 2.99, 6.98], [8.97, 2.32, 9.4], [2.91, 1.58, 8.64], [8.94, 7.43, 5.8], [2.67, 6.55, 7.92], [4.02, 4.97, 4.28], [2.01, 10.21, 5.66], [5.8, 9.62, 10.1], [4.97, 9.05, 2.13], [6.63, 0.01, 5.45], [5.41, 5.4, 7.41], [10.3, 5.2, 7.96], [10.26, 4.4, 4.53], [5.8, 8.16, 7.7], [1.54, 2.08, 3.89], [7.06, 4.7, 4.74], [6.13, 3.89, 1.81], [7.01, 5.08, 9.68], [0.34, 6.89, 10.62], [1.57, 6.78, 5.23], [9.2, 4.39, 0.88], [8.34, 7.5, 8.93], [0.16, 8.52, 7.33], [5.77, 2.31, 9.55], [2.64, 10.28, 0.56], [2.13, 3.93, 6.66], [4.17, 1.09, 3.57], [6.47, 6.65, 1.87]]}}, "density": {"method": "The volume that VASP's r²SCAN+rVV10 gave after the learned potential's quench.", "known_error": "It was 4% from the measured density (root mean square) in 45 oxide glasses and dense films.", "g_per_cm3": 5.3}, "thermal_conductivity": {"method": "Calculated by the harmonic theory of Allen and Feldman, in r²SCAN+rVV10 without spin, by our plane-wave PAW DFT code. That relaxed the cell's atoms again at its volume, to 0.003 eV/Å, and found its force constants by perturbation theory, at 500 eV and Γ. They were interpolated to 4×4×4 wavevectors, with the long-ranged forces of the Born charges. A mode's diffusivity sums its couplings to the others by the heat flux, and we gave that sum's delta function a Gaussian's standard deviation of 0.95 meV, which is four spacings of the lower half of the modes. The modes have Bose–Einstein statistics, and the structure is frozen at every temperature. Anharmonicity, the long free paths of sound waves, any electrons' heat and a film's interfaces are left out.", "known_error": "It usually reads low, and it failed its check on films. For about 55 bulk oxide glasses at room temperature, it gave a median 0.8 of the measured value, and 0.65 to 1.1 for eight in ten. About a quarter of those were measured as diffusivities, which we multiplied by our own heat capacities. For 19 oxide and nitride films the median was 0.8 too, but that range was 0.5 to 1.6, and it predicted the changes between one laboratory's films no better than assuming none. In–Zn and In–Ga–Zn oxides read 0.45 to 0.75, and no oxide of Hf or Zr could be checked. Other temperatures are nearly unchecked, and the cold values can be much lower still, as Si₃N₄'s was at 100 K.", "at_300_k_w_per_m_k": 0.722, "along_x_y_and_z_at_300_k_w_per_m_k": [0.707, 0.724, 0.735], "by_temperature_w_per_m_k": {"100 K": 0.463, "150 K": 0.575, "200 K": 0.644, "250 K": 0.69, "300 K": 0.722, "400 K": 0.761, "500 K": 0.782, "600 K": 0.795}}, "dielectric_response": {"method": "Perturbation theory in r²SCAN+rVV10 by our DFT code, on a shifted 2×2×2 mesh, with the ions' part from the harmonic modes at Γ. One soft mode can dominate that part in a cell.", "known_error": "These weren't themselves checked against measurements. In 356 oxide cells both constants were a median 2% above those of a method in VASP, whose static constant erred by about 25% against measured oxides. That one was 1.6 to 1.8 times too high for five of nine films with much La or Zr, and only 0.4 to 0.6 of the four highest measured constants, those of Nb₂O₅, SrTa₂O₆, LaLuO₃ and a bismuth borate.", "electronic_dielectric_constant": 3.84, "static_dielectric_constant": 11.6, "mean_born_charges_e": {"Ge": 3.23, "O": -1.95, "Zn": 2.12}}, "run_times": ["r²SCAN+rVV10 relaxation, perturbation theory with a field and Allen–Feldman sums in our DFT code (99 atoms): 624 s on 16 vCPUs (AMD EPYC)."]}